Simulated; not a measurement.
{"formula": "ZrNiSn", "space_group": "F-43m", "property": "each d shell's own U and V, and the gap and moments with them", "method": {"name": "linear response for U and V, starting from the crystal as relaxed in r²SCAN", "program": "dft", "settings": {"element": "Ni"}, "run_in": "PBEsol+U", "as_run": ["The DFT code calculated U by linear response in PBEsol, without spin and with no atom moved, and repeated that until U was self-consistent."], "by_quantity": ["band gap: PBEsol with its own U and V; with U alone"], "in_general": "U, the repulsion within a d shell, and V, that with the ligands' p shells, come from their occupations' response to shifted levels, self-consistently in PBEsol, on the ground state's structure and magnetic order. A U belongs to its functional and orbitals, here the 2+ ions'. Gaps missed measured ones by 0.7 eV on average. A 3d oxide's valence top can be falsely O p, as in LiCoO₂. The DFT code calculates the states, their responses and each U and V. Our own scripts take means, gaps and orbitals' shares from its outputs, and the middle of any V that it gives only as a range.", "caveats": ["A U is meant for localised electrons, and where the d bands are wide, as in most alloys, it may make a gap or a moment worse. Our tests against measured gaps had only oxides, chalcogenides and halides.", "U and V are calculated, but the orbitals on which they act were chosen here partly for giving gaps nearer to some measured ones, perhaps including this crystal's."]}, "notes": ["A U is meant for localised electrons, and where the d bands are wide, as in most alloys, it may make a gap or a moment worse. Our tests against measured gaps had only oxides, chalcogenides and halides."], "structure": {"cell": {"a": 6.114}, "sites": [["Zr", "4a", 0, 0, 0], ["Ni", "4c", 0.25, 0.25, 0.25], ["Sn", "4b", 0.5, 0.5, 0.5]], "relaxed_in": "r²SCAN", "starting_structure": "a calculated one from the Materials Project"}, "values": {"mean_U_by_linear_response_in_eV": null, "mean_V_to_the_ligands_by_linear_response_in_eV": null, "band_gap_by_PBEsol+U+V_in_eV": "0.34 (with U alone)", "largest_moment_of_an_atom_by_PBEsol+U+V_in_μB": "0 (with U alone)", "d_share_of_the_valence-band_top_by_PBEsol+U+V_in_%": "83 (with U alone)"}, "notes_on_the_results": {"notes": ["The DFT code calculated U by linear response in PBEsol, without spin and with no atom moved, and repeated that until U was self-consistent.", "U: Zr 2.69 eV. The term between neighbours, V, is calculated here only for bonds to C, N, P, As, Sb, O, S, Se, Te, F, Cl, Br or I, and these atoms have none.", "With a first guess of U, every d orbital of Ni is at least 88% filled. Our scripts count that as a full shell, which gets no U.", "Occupations of the natural d orbitals, out of 1: Zr, 2.67 electrons, 0.28 × 3, 0.24 × 2 of each spin.", "Band gap: U gives 0.34 eV, and plain PBEsol gives 0.46 eV.", "Within 0.3 eV of the k-mesh's band edges, the valence band is 82% Zr d and 17% other orbitals, and the conduction band 44% Ni d, 34% Zr d and 21% other orbitals. Here d is counted on the 2+ ions' orbitals, and the other orbitals are all the rest, such as s bands and the other cations' empty shells."]}, "run_times": {"this_calculation": ["PBEsol+U self-consistent Hubbard parameters by DFPT with ground states and bands (3 atoms, 3×3×3 k-mesh, 2×2×2 q-mesh): 41 s on 4 vCPUs (AMD EPYC)."]}}